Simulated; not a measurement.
{"formula": "KLuS2", "space_group": "R-3m", "property": "Seebeck coefficient against doping and temperature", "of": {"carriers": "electrons"}, "method": {"name": "Boltzmann equation at a constant relaxation time, on r²SCAN's bands with spin–orbit coupling", "program": "The DFT code and BoltzTraP2 26.3.1", "known_error": "In our only tests with gaps over 1 eV in r²SCAN, on three oxides and TiCoSb, whose gaps reach 2.2 eV, it fell short of all 14 measured coefficients, typically by a third."}, "notes": ["BoltzTraP2 interpolated the bands from 250 k-points that symmetry leaves distinct, and misses further points near the edges by about 1 meV.", "Each mass is that of one parabolic band with as many electrons and the same conductivity or Seebeck coefficient.", "The values without an axis are for grains of all orientations side by side.", "While one sign of carrier conducts, the coefficient depends on how the relaxation time changes with energy, and not on its length. The second set of values has scattering in proportion to the density of states, which in doped crystals missed measurements by more, nearly always falling short, and sometimes had the wrong sign.", "The highest power factor is sought among the dopings of 10¹⁷ to 10²¹ per cm³ that give the coefficient the carriers' own sign, and leave the Fermi level within 0.5 eV of the gap.", "Doping only moves the Fermi level in the static crystal's bands, which is crude at 10²¹ per cm³. Phonon drag and polarons are left out, and whether the crystal can be so doped or so heated isn't calculated.", "The remaining notes are on the crystal's structure and ground state.", "The gap in r²SCAN is typically 20 to 30% too narrow, by our tests."], "structure": {"cell": {"a": 3.952, "c": 21.904}, "sites": [["K", "3a", 0, 0, 0], ["Lu", "3b", 0, 0, 0.5], ["S", "6c", 0, 0, 0.2331]], "relaxed_in": "r²SCAN", "starting_structure": "a measured one from the Crystallography Open Database"}, "values": {"net_doping_per_cm3": [1e+18, 1e+19, 1e+20, 1e+21], "seebeck_coefficient_microvolt_per_K": {"300 K": [-535, -338, -156, -43], "600 K": [-626, -428, -236, -83], "900 K": [-680, -482, -288, -118]}, "seebeck_coefficient_with_scattering_by_density_of_states_microvolt_per_K": {"300 K": [-484, -289, -117, -23], "600 K": [-575, -378, -189, -48], "900 K": [-627, -429, -236, -74]}, "seebeck_coefficient_by_axis_microvolt_per_K": {"a": {"300 K": [-536, -339, -156, -44], "600 K": [-628, -430, -238, -87], "900 K": [-684, -486, -291, -124]}, "c": {"300 K": [-533, -336, -153, -38], "600 K": [-620, -423, -230, -71], "900 K": [-668, -470, -274, -97]}}, "conductivity_over_relaxation_time_1e18_per_ohm_m_s": {"300 K": [0.053, 0.52, 5.2, 47], "600 K": [0.051, 0.51, 5.0, 46], "900 K": [0.049, 0.49, 4.8, 45]}, "conductivity_over_relaxation_time_by_axis_1e18_per_ohm_m_s": {"a": {"300 K": [0.059, 0.59, 5.9, 55], "600 K": [0.058, 0.58, 5.7, 54], "900 K": [0.056, 0.56, 5.6, 54]}, "c": {"300 K": [0.039, 0.39, 3.8, 32], "600 K": [0.036, 0.36, 3.6, 30], "900 K": [0.034, 0.33, 3.3, 28]}}, "fermi_level_above_the_conduction_band_bottom_eV": {"300 K": [-0.1, -0.04, 0.04, 0.25], "600 K": [-0.25, -0.13, 0.0, 0.24], "900 K": [-0.42, -0.24, -0.05, 0.22]}, "conductivity_mass_in_electron_masses": {"300 K": [0.54, 0.54, 0.54, 0.6], "600 K": [0.56, 0.56, 0.56, 0.61], "900 K": [0.58, 0.58, 0.58, 0.63]}, "seebeck_mass_in_electron_masses": {"300 K": [1.4, 1.4, 1.4, 1.4], "600 K": [1.4, 1.4, 1.4, 1.5], "900 K": [1.4, 1.4, 1.4, 1.5]}, "highest_power_factor_over_relaxation_time_1e10_W_per_m_K2_s": {"300 K": 13, "600 K": 35, "900 K": 64}, "doping_at_that_power_factor_per_cm3": {"300 K": 1e+20, "600 K": 4e+20, "900 K": 8e+20}, "seebeck_coefficient_at_that_power_factor_microvolt_per_K": {"300 K": -130, "600 K": -132, "900 K": -135}, "gap_of_these_bands_eV": 2.65}, "ground_state": {"method": "r²SCAN", "program": "dft", "energy_above_hull_meV_per_atom": 0, "magnetic_order": "none"}, "notes_on_the_results": {"notes": ["The bands have a gap of 2.65 eV, against a gap of 2.70 eV without spin–orbit coupling.", "Within 0.3 eV of their bottom, the conduction bands have minima at the zone-boundary point k = (0, 0.5, 1) (3 valleys). Here k is in the reciprocal axes of the conventional cell. Valleys with a barrier of under 15 meV between them count as one."]}, "run_times": {"this_property": ["r²SCAN+SOC single point with band energies (4 atoms, 108 k-points, bands at 50 k-points): 14 s on 4 vCPUs (AMD EPYC).", "r²SCAN+SOC single point with band energies, 2 runs (4 atoms, 108 k-points): 8 s (bands at 107 k-points) and 9 s (bands at 133 k-points) on 16 vCPUs (AMD EPYC).", "BoltzTraP2, band interpolation and Boltzmann transport (4 atoms, 4 bands, 250 irreducible k-points): 6 s on 4 vCPUs (AMD EPYC).", "BoltzTraP2, band interpolation and search for valleys (4 atoms, 4 bands, 250 irreducible k-points): 4 s on 4 vCPUs (AMD EPYC).", "Together these used 6.1 vCPU-minutes."]}}